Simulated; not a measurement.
{"formula": "MgCr2Sb2(PO4)4", "space_group": "P-1", "property": "infrared spectrum", "method": {"name": "r²SCAN+U (U = 1 eV on Cr), from the harmonic vibrations at Γ and the Born charges, with those charges from Berry phases, and with the electronic permittivity in HSE06", "program": "dft", "known_error": "In our tests of r²SCAN on 200 measured infrared and Raman lines of 41 crystals, half of the frequencies were within 1.6% and nine in ten within 7%, soft ones worst, but no intensity was compared with a measurement; none of those tests was on a magnet."}, "notes": ["In our tests HSE06's electronic permittivity was 5% below the measured one in MnO, and 7 to 25% below PBEsol+U's in four oxides.", "By symmetry, the optical modes are 36Ag, seen in Raman spectra alone; and 36Au, seen in infrared spectra alone.", "Only a few kinds of bond are examined in naming a mode's motion, so it may also stretch others.", "The lines are at their harmonic, transverse frequencies. Stability away from Γ wasn't calculated. Intensities are areas, averaged over directions and for a mole of the formula as it's written. A relative one has the largest as 100, and is null where symmetry forbids the line. Only the main shares of the kinetic energy are given.", "The values leave out spin–orbit coupling.", "The remaining notes are on the crystal's structure and ground state.", "In our tests on oxides, the gap in r²SCAN with a U missed measured ones by 0.5 eV on average, and was about as often too wide as too narrow.", "r²SCAN+U can choose the wrong magnetic order, or give one to a crystal that really has none."], "caution": "Some of these results are doubtful; see the notes after them.", "structure": {"cell": {"a": 4.815, "b": 6.451, "c": 11.058, "alpha": 83.92, "beta": 88.45, "gamma": 89.41}, "sites": [["Mg", "1a", 0, 0, 0], ["Cr", "2i", 0.1021, 0.7893, 0.3097], ["Sb", "2i", 0.4928, 0.6674, 0.7808], ["P", "2i", 0.0449, 0.2599, 0.3946], ["P", "2i", 0.4056, 0.1862, 0.8683], ["O", "2i", 0.0876, 0.2291, 0.5284], ["O", "2i", 0.1882, 0.463, 0.3314], ["O", "2i", 0.204, 0.0981, 0.3222], ["O", "2i", 0.2681, 0.738, 0.6319], ["O", "2i", 0.2663, -0.0208, 0.843], ["O", "2i", 0.2802, 0.2349, -0.0101], ["O", "2i", 0.322, 0.3544, 0.7639], ["O", "2i", 0.2727, 0.8257, 0.1344]], "relaxed_in": "r²SCAN+U (U = 1 eV on Cr)", "starting_structure": "a calculated one from the Materials Project"}, "values": {"infrared_active_lines": 36, "strongest_line_cm-1": 992, "its_intensity_km_per_mol": 3195, "total_intensity_km_per_mol": 18986, "highest_polar_longitudinal_frequency_cm-1": 1287, "lines": [{"frequency_cm-1": 53, "symmetry": "Ag", "relative_intensity": null, "raman_active": true, "kinetic_energy": "Sb 49%, O 34%"}, {"frequency_cm-1": 61, "symmetry": "Ag", "relative_intensity": null, "raman_active": true, "kinetic_energy": "Sb 69%, O 19%"}, {"frequency_cm-1": 85, "symmetry": "Ag", "relative_intensity": null, "raman_active": true, "kinetic_energy": "Sb 50%, Cr 26%, O 19%"}, {"frequency_cm-1": 97, "symmetry": "Au", "relative_intensity": 21, "raman_active": false, "kinetic_energy": "Sb 60%, O 25%"}, {"frequency_cm-1": 104, "symmetry": "Au", "relative_intensity": 6, "raman_active": false, "kinetic_energy": "O 43%, Sb 19%, P 17%"}, {"frequency_cm-1": 108, "symmetry": "Ag", "relative_intensity": null, "raman_active": true, "kinetic_energy": "O 45%, Cr 29%"}, {"frequency_cm-1": 120, "symmetry": "Au", "relative_intensity": 5, "raman_active": false, "kinetic_energy": "O 42%, Cr 30%"}, {"frequency_cm-1": 125, "symmetry": "Ag", "relative_intensity": null, "raman_active": true, "kinetic_energy": "O 40%, Cr 29%, Sb 21%"}, {"frequency_cm-1": 127, "symmetry": "Au", "relative_intensity": 4, "raman_active": false, "kinetic_energy": "O 48%, Cr 26%"}, {"frequency_cm-1": 132, "symmetry": "Ag", "relative_intensity": null, "raman_active": true, "kinetic_energy": "O 60%, P 21%"}, {"frequency_cm-1": 138, "symmetry": "Au", "relative_intensity": 4, "raman_active": false, "kinetic_energy": "O 49%, Cr 24%, P 15%"}, {"frequency_cm-1": 144, "symmetry": "Ag", "relative_intensity": null, "raman_active": true, "kinetic_energy": "O 61%, Sb 16%"}, {"frequency_cm-1": 149, "symmetry": "Au", "relative_intensity": 1, "raman_active": false, "kinetic_energy": "O 49%, Sb 25%, Cr 18%"}, {"frequency_cm-1": 162, "symmetry": "Ag", "relative_intensity": null, "raman_active": true, "kinetic_energy": "O 70%, Cr 19%", "motion": "turns PO₄ groups"}, {"frequency_cm-1": 169, "symmetry": "Au", "relative_intensity": 11, "raman_active": false, "kinetic_energy": "O 58%, Sb 28%"}, {"frequency_cm-1": 176, "symmetry": "Ag", "relative_intensity": null, "raman_active": true, "kinetic_energy": "O 57%, P 22%, Cr 15%", "motion": "shifts PO₄ groups"}, {"frequency_cm-1": 187, "symmetry": "Ag", "relative_intensity": null, "raman_active": true, "kinetic_energy": "O 66%"}, {"frequency_cm-1": 194, "symmetry": "Au", "relative_intensity": 5, "raman_active": false, "kinetic_energy": "O 77%", "motion": "turns PO₄ groups"}, {"frequency_cm-1": 199, "symmetry": "Au", "relative_intensity": 11, "raman_active": false, "kinetic_energy": "Mg 39%, O 39%"}, {"frequency_cm-1": 210, "symmetry": "Au", "relative_intensity": 3, "raman_active": false, "kinetic_energy": "O 56%, Mg 24%"}, {"frequency_cm-1": 215, "symmetry": "Ag", "relative_intensity": null, "raman_active": true, "kinetic_energy": "O 69%, Cr 21%"}, {"frequency_cm-1": 222, "symmetry": "Ag", "relative_intensity": null, "raman_active": true, "kinetic_energy": "O 72%, Cr 21%", "motion": "turns PO₄ groups"}, {"frequency_cm-1": 229, "symmetry": "Ag", "relative_intensity": null, "raman_active": true, "kinetic_energy": "O 64%, P 19%", "motion": "shifts PO₄ groups"}, {"frequency_cm-1": 232, "symmetry": "Au", "relative_intensity": 6, "raman_active": false, "kinetic_energy": "O 61%, Cr 20%"}, {"frequency_cm-1": 243, "symmetry": "Ag", "relative_intensity": null, "raman_active": true, "kinetic_energy": "O 86%", "motion": "turns PO₄ groups"}, {"frequency_cm-1": 245, "symmetry": "Au", "relative_intensity": 6, "raman_active": false, "kinetic_energy": "O 50%, Mg 25%, Cr 15%"}, {"frequency_cm-1": 261, "symmetry": "Au", "relative_intensity": 2, "raman_active": false, "kinetic_energy": "O 73%, Mg 17%", "motion": "turns PO₄ groups"}, {"frequency_cm-1": 295, "symmetry": "Au", "relative_intensity": 14, "raman_active": false, "kinetic_energy": "O 68%, Mg 17%"}, {"frequency_cm-1": 301, "symmetry": "Ag", "relative_intensity": null, "raman_active": true, "kinetic_energy": "O 80%"}, {"frequency_cm-1": 305, "symmetry": "Au", "relative_intensity": 6, "raman_active": false, "kinetic_energy": "O 65%"}, {"frequency_cm-1": 318, "symmetry": "Ag", "relative_intensity": null, "raman_active": true, "kinetic_energy": "O 65%, Cr 19%"}, {"frequency_cm-1": 334, "symmetry": "Au", "relative_intensity": 2, "raman_active": false, "kinetic_energy": "O 74%"}, {"frequency_cm-1": 337, "symmetry": "Ag", "relative_intensity": null, "raman_active": true, "kinetic_energy": "O 66%, Cr 25%"}, {"frequency_cm-1": 348, "symmetry": "Ag", "relative_intensity": null, "raman_active": true, "kinetic_energy": "O 61%, P 17%"}, {"frequency_cm-1": 355, "symmetry": "Au", "relative_intensity": 3, "raman_active": false, "kinetic_energy": "O 81%", "motion": "bends PO₄ groups"}, {"frequency_cm-1": 359, "symmetry": "Ag", "relative_intensity": null, "raman_active": true, "kinetic_energy": "O 81%", "motion": "bends PO₄ groups"}, {"frequency_cm-1": 377, "symmetry": "Au", "relative_intensity": 14, "raman_active": false, "kinetic_energy": "O 45%, Cr 38%"}, {"frequency_cm-1": 400, "symmetry": "Ag", "relative_intensity": null, "raman_active": true, "kinetic_energy": "O 89%", "motion": "bends PO₄ groups"}, {"frequency_cm-1": 406, "symmetry": "Au", "relative_intensity": 0, "raman_active": false, "kinetic_energy": "O 90%", "motion": "bends PO₄ groups"}, {"frequency_cm-1": 454, "symmetry": "Au", "relative_intensity": 24, "raman_active": false, "kinetic_energy": "O 49%, Mg 45%"}, {"frequency_cm-1": 472, "symmetry": "Ag", "relative_intensity": null, "raman_active": true, "kinetic_energy": "O 95%", "motion": "bends PO₄ groups"}, {"frequency_cm-1": 489, "symmetry": "Au", "relative_intensity": 10, "raman_active": false, "kinetic_energy": "O 87%", "motion": "bends PO₄ groups"}, {"frequency_cm-1": 493, "symmetry": "Ag", "relative_intensity": null, "raman_active": true, "kinetic_energy": "O 97%", "motion": "bends PO₄ groups"}, {"frequency_cm-1": 509, "symmetry": "Au", "relative_intensity": 4, "raman_active": false, "kinetic_energy": "O 82%", "motion": "bends PO₄ groups"}, {"frequency_cm-1": 529, "symmetry": "Au", "relative_intensity": 18, "raman_active": false, "kinetic_energy": "O 78%, P 19%", "motion": "bends PO₄ groups"}, {"frequency_cm-1": 532, "symmetry": "Ag", "relative_intensity": null, "raman_active": true, "kinetic_energy": "O 75%, P 24%", "motion": "bends PO₄ groups"}, {"frequency_cm-1": 538, "symmetry": "Au", "relative_intensity": 7, "raman_active": false, "kinetic_energy": "O 65%, P 17%, Mg 17%", "motion": "bends PO₄ groups"}, {"frequency_cm-1": 553, "symmetry": "Ag", "relative_intensity": null, "raman_active": true, "kinetic_energy": "O 83%, P 16%", "motion": "bends PO₄ groups"}, {"frequency_cm-1": 570, "symmetry": "Ag", "relative_intensity": null, "raman_active": true, "kinetic_energy": "O 67%, P 28%", "motion": "bends PO₄ groups"}, {"frequency_cm-1": 571, "symmetry": "Au", "relative_intensity": 2, "raman_active": false, "kinetic_energy": "O 68%, P 27%", "motion": "bends PO₄ groups"}, {"frequency_cm-1": 578, "symmetry": "Au", "relative_intensity": 13, "raman_active": false, "kinetic_energy": "O 80%, P 16%", "motion": "bends PO₄ groups"}, {"frequency_cm-1": 592, "symmetry": "Ag", "relative_intensity": null, "raman_active": true, "kinetic_energy": "O 78%, P 20%", "motion": "bends PO₄ groups"}, {"frequency_cm-1": 609, "symmetry": "Au", "relative_intensity": 13, "raman_active": false, "kinetic_energy": "O 75%, P 23%", "motion": "bends PO₄ groups"}, {"frequency_cm-1": 619, "symmetry": "Ag", "relative_intensity": null, "raman_active": true, "kinetic_energy": "O 80%, P 19%", "motion": "bends PO₄ groups"}, {"frequency_cm-1": 647, "symmetry": "Au", "relative_intensity": 19, "raman_active": false, "kinetic_energy": "O 67%, P 31%", "motion": "bends PO₄ groups"}, {"frequency_cm-1": 662, "symmetry": "Ag", "relative_intensity": null, "raman_active": true, "kinetic_energy": "O 71%, P 26%", "motion": "bends PO₄ groups"}, {"frequency_cm-1": 904, "symmetry": "Au", "relative_intensity": 55, "raman_active": false, "kinetic_energy": "O 65%, P 35%", "motion": "stretches P–O antisymmetrically"}, {"frequency_cm-1": 911, "symmetry": "Ag", "relative_intensity": null, "raman_active": true, "kinetic_energy": "O 63%, P 37%", "motion": "stretches P–O antisymmetrically"}, {"frequency_cm-1": 921, "symmetry": "Au", "relative_intensity": 9, "raman_active": false, "kinetic_energy": "O 96%", "motion": "stretches P–O symmetrically"}, {"frequency_cm-1": 921, "symmetry": "Ag", "relative_intensity": null, "raman_active": true, "kinetic_energy": "O 95%", "motion": "stretches P–O"}, {"frequency_cm-1": 959, "symmetry": "Au", "relative_intensity": 50, "raman_active": false, "kinetic_energy": "O 60%, P 40%", "motion": "stretches P–O antisymmetrically"}, {"frequency_cm-1": 961, "symmetry": "Ag", "relative_intensity": null, "raman_active": true, "kinetic_energy": "O 63%, P 37%", "motion": "stretches P–O antisymmetrically"}, {"frequency_cm-1": 963, "symmetry": "Au", "relative_intensity": 20, "raman_active": false, "kinetic_energy": "O 89%", "motion": "stretches P–O"}, {"frequency_cm-1": 969, "symmetry": "Ag", "relative_intensity": null, "raman_active": true, "kinetic_energy": "O 81%, P 18%", "motion": "stretches P–O"}, {"frequency_cm-1": 992, "symmetry": "Ag", "relative_intensity": null, "raman_active": true, "kinetic_energy": "O 62%, P 37%", "motion": "stretches P–O antisymmetrically"}, {"frequency_cm-1": 992, "symmetry": "Au", "relative_intensity": 100, "raman_active": false, "kinetic_energy": "O 60%, P 40%", "motion": "stretches P–O antisymmetrically"}, {"frequency_cm-1": 1005, "symmetry": "Ag", "relative_intensity": null, "raman_active": true, "kinetic_energy": "O 68%, P 32%", "motion": "stretches P–O antisymmetrically"}, {"frequency_cm-1": 1010, "symmetry": "Au", "relative_intensity": 10, "raman_active": false, "kinetic_energy": "O 64%, P 36%", "motion": "stretches P–O antisymmetrically"}, {"frequency_cm-1": 1088, "symmetry": "Ag", "relative_intensity": null, "raman_active": true, "kinetic_energy": "O 56%, P 44%", "motion": "stretches P–O antisymmetrically"}, {"frequency_cm-1": 1104, "symmetry": "Au", "relative_intensity": 82, "raman_active": false, "kinetic_energy": "O 58%, P 41%", "motion": "stretches P–O antisymmetrically"}, {"frequency_cm-1": 1189, "symmetry": "Ag", "relative_intensity": null, "raman_active": true, "kinetic_energy": "O 62%, P 38%", "motion": "stretches P–O antisymmetrically"}, {"frequency_cm-1": 1249, "symmetry": "Au", "relative_intensity": 36, "raman_active": false, "kinetic_energy": "O 61%, P 39%", "motion": "stretches P–O antisymmetrically"}]}, "ground_state": {"method": "r²SCAN+U", "program": "dft", "energy_above_hull_meV_per_atom": 123, "magnetic_order": "ferromagnetic", "kind_of_order_is_decided_in_this_method": false}, "notes_on_the_results": {"notes": ["The second strongest line, at 1104 cm⁻¹, is 82% as strong as the strongest, so a small error could make them change places.", "The Born charges, as means over directions and each element's atoms, are 2.17 for Mg, 2.37 for Cr, 3.95 for Sb, 3.55 for P and −1.81 for O. A line's dipole needn't follow from the mean Born charges, since their principal values run from 1.51 to 2.67 for Mg, from 1.81 to 2.71 for Cr, from 3.09 to 5.11 for Sb, from 2.59 to 4.38 for P and from −3.54 to −0.81 for O.", "The remaining notes are on the crystal's structure and ground state.", "The magnetic order is undecided, since the lowest states are too close to rank with confidence."]}, "run_times": {"this_property": ["r²SCAN+U finite-difference Γ-point phonons with their ground state (25 atoms, 48 k-points, spin-polarised): 23 min on 16 vCPUs (Intel Xeon).", "r²SCAN+U single point with Berry-phase polarisation, 76 runs (25 atoms, 90 k-points, spin-polarised): 20 s to 2.3 min each on 16 vCPUs, summing to 72 min.", "HSE06 single point (25 atoms, 18 k-points, spin-polarised): 5.3 min on 16 vCPUs (Intel Xeon).", "HSE06 DFPT permittivity and Born charges with their ground state (25 atoms, 18 k-points, further k-points of its own for the field's response, spin-polarised): 9.1 min on 32 vCPUs (Intel Xeon).", "Together these used 32 vCPU-hours."]}}